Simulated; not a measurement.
{"formula": "AgPdAuO4", "space_group": "Imma", "property": "band gap under pressure", "method": {"name": "r²SCAN, from cells of slightly less and more volume with the shape and atoms relaxed, at 0 K", "program": "dft", "known_error": "In our tests of r²SCAN on nine mostly stiff crystals without moments, the gap's dE/d ln V was on average 1.0 eV from the measured one and its dE/dP 7 meV per GPa, though a soft crystal's error per GPa can be many times that."}, "notes": ["The slopes leave out spin–orbit coupling, which can change them.", "The remaining notes are on the crystal's structure and ground state.", "r²SCAN puts Cu's and Ag's filled d levels too high, so such a compound's gap is typically 0.8 to 1.5 eV too narrow, and can close."], "structure": {"cell": {"a": 5.939, "b": 6.083, "c": 10.34}, "sites": [["Ag", "4e", 0, 0.25, 0.6511], ["Pd", "4a", 0, 0, 0], ["Au", "4c", 0.25, 0.25, 0.25], ["O", "8h", 0, 0.0372, 0.1953], ["O", "8i", 0.2188, 0.25, 0.9858]], "relaxed_in": "r²SCAN", "starting_structure": "a calculated one from the Alexandria database"}, "values": {"gap_slope_with_pressure_meV_per_GPa": 21.5, "gap_slope_with_log_volume_eV": -2.62, "least_direct_gap_slope_with_log_volume_eV": -3.1, "hydrostatic_bulk_modulus_GPa": 122}, "ground_state": {"method": "r²SCAN", "program": "dft", "energy_above_hull_meV_per_atom": 100, "band_gap_eV": 0.19, "band_gap_with_spin_orbit_eV": 0.23, "magnetic_order": "none"}, "notes_on_the_results": {"notes": ["With 1% less and more volume (steps of 0.01 in ln V), and the shape and atoms relaxed, the pressure changes by +1.24 and −1.20 GPa, which is a bulk modulus of 122 GPa. Each 1% of volume changes a by 0.43%, b by 0.41% and c by 0.17%.", "The r²SCAN gap changes by +27 meV when squeezed and by −26 meV when stretched, so dE/d ln V is −2.62 eV and dE/dP is 21.5 meV per GPa.", "The least direct gap changes by +31 meV when squeezed and by −31 meV when stretched, so its dE/d ln V is −3.10 eV and its dE/dP is 25.4 meV per GPa."]}, "run_times": {"this_property": ["r²SCAN relaxation in a fixed cell, 8 runs (14 atoms, 200 k-points): from 6 s (1 step) to 12 s (4 steps) on 16 vCPUs (AMD EPYC), summing to 71 s.", "r²SCAN single point with band energies, 3 runs (14 atoms, 128 k-points, bands at 118 k-points): 8 to 12 s each on 16 vCPUs (AMD EPYC), summing to 29 s.", "Together these used 27 vCPU-minutes."]}}